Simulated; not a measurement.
{"formula": "La6SnGe2", "space_group": "Immm", "property": "Mössbauer parameters", "of": {"nucleus": "119Sn"}, "method": {"name": "r²SCAN", "program": "dft", "known_error": "In our tests its isomer shifts missed 27 measured ones by 0.12 mm/s on average, and its splittings were typically a quarter off, and too large for tin(II)."}, "notes": ["The parameters are for atoms at rest. Velocities are for the γ ray of 23.87 keV. The splitting has the sign of eQVzz, for the excited level's tabulated quadrupole moment Q of −132 mb (Stone, IAEA, INDC(NDS)-0833, 2021). A site's number counts its element's sites in the structure's order.", "The hyperfine field rests on the calculated magnetic order, leaves out its orbital and dipolar parts, and isn't given as a value. At Sb in Pd₂MnSb it was 15% too large (Phys. Rev. C 13, OSTI 7362589).", "The isomer shift is against CaSnO₃ or SnO₂, from the density at the nucleus by a straight line that is fitted to the measured shifts of 27 sites. How well it ranks similar crystals hasn't been tested.", "Spin–orbit coupling is left out, which can move the gradients at and beside Sn. In our tests it moved some heavy elements' by next to nothing, and Bi's in Bi₂Se₃ by over half.", "The gradients are those of the magnetic state, whose order, uneven filling of the orbitals or slight distortion can give a site a gradient or an asymmetry that the structure's symmetry forbids."], "caution": "The crystal's structure or ground state is in some doubt; see the notes after the results.", "structure": {"cell": {"a": 9.933, "b": 10.426, "c": 11.01}, "sites": [["La", "8l", 0, 0.2032, 0.2418], ["La", "8m", 0.2903, 0, 0.3206], ["La", "8n", 0.2764, 0.1899, 0], ["Sn", "2a", 0, 0, 0], ["Sn", "2c", 0.5, 0.5, 0], ["Ge", "4g", 0, 0.373, 0], ["Ge", "4j", 0.5, 0, 0.1148]], "relaxed_in": "r²SCAN", "starting_structure": "a calculated one from the Alexandria database"}, "values": {"sites": {"Sn1": {"isomer_shift_mm_per_s": 1.94, "quadrupole_splitting_mm_per_s": 0.51, "Vzz_1e21_V_per_m2": -5.77, "asymmetry": 0.6, "Vzz_axis": "along b", "contact_hyperfine_field_T": null}, "Sn2": {"isomer_shift_mm_per_s": 1.8, "quadrupole_splitting_mm_per_s": -0.71, "Vzz_1e21_V_per_m2": 8.16, "asymmetry": 0.53, "Vzz_axis": "along b", "contact_hyperfine_field_T": null}}, "mean_isomer_shift_mm_per_s": 1.87}, "ground_state": {"method": "r²SCAN", "program": "dft", "energy_above_hull_meV_per_atom": 68, "magnetic_order": "ferromagnetic", "kind_of_order_is_decided_in_this_method": false}, "notes_on_the_results": {"notes": ["At Sn1 the calculation gives a contact hyperfine field of +4.7 T, counted as positive along the crystal's net spin moment.", "At Sn2 the calculation gives a contact hyperfine field of −11.0 T, counted as positive along the crystal's net spin moment.", "By Löwdin's projections, Sn1's valence shell holds 1.40 s and 3.04 p electrons, of which the p orbital along the axis of Vzz holds 1.00 electrons, and the two across it 1.02 each on average; Sn2's valence shell holds 1.40 s and 3.17 p electrons, of which the p orbital along the axis of Vzz holds 1.03 electrons, and the two across it 1.07 each on average. These counts move charge from anions to cations, so they compare only between sites with like neighbours, and to about 0.03 electron. In our tests an imbalance of under 0.2 electron followed the gradient poorly. In a few test crystals an s electron was worth about +3.6 mm/s of shift, and a p electron −0.4.", "The remaining notes are on the crystal's structure and ground state.", "The magnetic order is undecided, since the lowest states are too close to rank with confidence. DFT often gives a metal weak moments that the real one lacks, so this one's may not be real."]}, "run_times": {"this_property": ["r²SCAN single point with electric field gradients, 2 runs (18 atoms, spin-polarised): 68 s (192 k-points) and 1.7 min (7×7×7 k-mesh) on 16 vCPUs (AMD EPYC).", "r²SCAN single point (18 atoms, 192 k-points, spin-polarised): 2.9 min on 16 vCPUs (Intel Xeon).", "Together these used 91 vCPU-minutes."]}}